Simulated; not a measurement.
{"formula": "Pd8Al2Si", "space_group": "C2/m", "property": "plasma frequency and Fermi velocity", "method": {"name": "r²SCAN", "program": "The DFT code and BoltzTraP2 26.3.1", "known_error": "In our tests on 28 metals, its plasma frequencies missed the measured ones by 13% in the median and were mostly too high, most of all in the magnets Fe and FeSn, at 1.7 and 2.6 times the measured."}, "notes": ["BoltzTraP2 interpolated the bands from 2684 irreducible k-points. The sums over the Fermi surface are at 300 K, without spin–orbit coupling. The plasma frequency is Drude's, unscreened. All electrons are taken to have one mean free path λ, which isn't calculated. Correlations that make electrons heavier are left out."], "structure": {"cell": {"a": 15.37, "b": 4.028, "c": 5.459, "beta": 105.79}, "sites": [["Pd", "4i", 0.099, 0, 0.4361], ["Pd", "4i", 0.1515, 0, 0.9685], ["Pd", "4i", 0.2851, 0, 0.6937], ["Pd", "4i", 0.4762, 0, 0.2344], ["Al", "4i", 0.3173, 0, 0.2756], ["Si", "2a", 0, 0, 0]], "relaxed_in": "r²SCAN", "starting_structure": "a calculated one from the Alexandria database"}, "values": {"plasma_frequency_eV": 4.14, "rms_fermi_velocity_1e5_m_per_s": 5.59, "resistivity_times_mean_free_path_1e-16_ohm_m2": 16.8, "lowest_plasma_frequency_eV": 3.74, "highest_plasma_frequency_eV": 4.52, "resistivity_times_mean_free_path_along_best_axis_1e-16_ohm_m2": 14.0, "resistivity_times_mean_free_path_along_worst_axis_1e-16_ohm_m2": 20.1}, "ground_state": {"method": "r²SCAN", "program": "dft", "energy_above_hull_meV_per_atom": 38, "magnetic_order": "none"}, "notes_on_the_results": {"notes": ["The plasma frequency is 4.52 eV along b, 4.12 at 4° from c and 3.74 at 4° from the normal to the bc plane, with a root mean square of 4.14. On their own k-mesh, these sums have 0.31 states per eV and atom at the Fermi level.", "The resistivity times λ is 14.0 × 10⁻¹⁶ Ω m² along b, 17.5 at 20° from c and 20.1 at 20° from the normal to the bc plane, with a harmonic mean of 16.8."]}, "run_times": {"this_property": ["r²SCAN single point with band energies, 10 runs (11 atoms, 280 k-points): from 11 s (bands at 137 k-points) to 28 s (bands at 894 k-points) on 16 vCPUs (AMD EPYC), summing to 3.1 min.", "BoltzTraP2, band interpolation and Boltzmann transport, 4 runs (11 atoms, 6 bands): from 8 s (137 irreducible k-points) to 26 s (2,684 irreducible k-points) on 4 vCPUs (AMD EPYC), summing to 53 s.", "Together these used 54 vCPU-minutes."]}}